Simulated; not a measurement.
{"formula": "BaSr2Ag", "space_group": "Cmcm", "property": "electric field gradients and quadrupole couplings", "method": {"name": "r²SCAN", "program": "dft", "known_error": "In our tests on 74 crystals, 83 quadrupole couplings of various elements lay typically 10% from the measured ones, and within 25% four times in five, though small ones can be far off."}, "notes": ["The gradients are for atoms at rest. Vzz is the tensor's principal value of largest size. A coupling is the size of eQVzz/h, for the isotope's tabulated quadrupole moment Q (Stone, IAEA, INDC(NDS)-0833, 2021)."], "caution": "Some of these results are doubtful; see the notes after them.", "structure": {"cell": {"a": 4.488, "b": 14.727, "c": 11.098}, "sites": [["Ba", "4c", 0, 0.0815, 0.25], ["Sr", "8f", 0, 0.3545, 0.0688], ["Ag", "4c", 0, 0.755, 0.25]], "relaxed_in": "r²SCAN", "starting_structure": "a calculated one from the Alexandria database"}, "values": {"sites": {"Ba": {"Vzz_1e21_V_per_m2": -5.36, "asymmetry": 0.48, "Vzz_axis": "along b", "isotope": "137Ba", "quadrupole_coupling_size_MHz": 30.6, "highest_NQR_line_MHz": 15.9}, "Sr": {"Vzz_1e21_V_per_m2": 1.05, "asymmetry": 0.4, "isotope": "87Sr", "quadrupole_coupling_size_MHz": 7.72, "highest_NQR_line_MHz": 1.27}, "Ag": {"Vzz_1e21_V_per_m2": -5.76, "asymmetry": 0.82}}}, "ground_state": {"method": "r²SCAN", "program": "dft", "energy_above_hull_meV_per_atom": 30, "magnetic_order": "none"}, "notes_on_the_results": {"notes": ["At Sr and Ag, a coarser mesh of k-points may change the gradient by up to a quarter, or by 0.04 × 10²¹ V/m² where it is small.", "Where the asymmetry is near 1, Vzz's sign and axis say little.", "The remaining notes are on the crystal's structure and ground state.", "Another structure of this formula, one from Alexandria in space group Pnma, lies 12 meV per atom below the crystal."]}, "run_times": {"this_property": ["r²SCAN single point with electric field gradients, 2 runs (8 atoms): 16 s (576 k-points) and 24 s (1,080 k-points) on 16 vCPUs (AMD EPYC)."]}}